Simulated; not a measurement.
{"conductor": "Ru (hcp)", "grain_boundary": "asymmetric 86° boundary (8 -9 1 5)/(4 -3 -1 -15)", "guest": "C", "series": ["One C atom in each repeat of the asymmetric 86° boundary (8 -9 1 5)/(4 -3 -1 -15) of Ru (hcp)"], "method_of_the_energies": "Plane-wave PAW DFT in our DFT code, at 0 K, without vibrations or spin–orbit coupling. The periodic cell has 234 atoms, and two boundaries about 16 Å apart, which an inversion makes alike. r²SCAN relaxed its atoms (to 0.015 eV/Å, on a coarser mesh, and without the program's test for saddles) and its third vector. The energies are single points on a mesh of 20 k-points in the whole zone, in a single layer along the normal, with a Gaussian smearing of 0.15 eV extrapolated to none, and with the search for lower electronic states on. Those in PBEsol and RPBE are on r²SCAN's structures, scaled evenly to each method's own bulk volume. The plane waves fade out smoothly around 540 eV in r²SCAN, 510 eV in PBEsol and 510 eV in RPBE. The segregation energy is the cost of moving the guest to the boundary from the perfect crystal, so a negative one favours the boundary. In the perfect crystal the guest has the lowest of 3 forms that r²SCAN relaxed, in holes that a learned potential proposed or in an atom's place. That cell is fixed, and has 144 sites and 66 k-points. Any of the host's atoms that are gained or lost count at the bulk's energy. The clean boundary has the same cutoffs and k-points.", "method_of_the_resistance": "Landauer transmission at zero bias between two semi-infinite perfect crystals, from plane-wave PAW DFT in our DFT code, in r²SCAN, PBEsol and LAK (the meta-GGA of Lebeda, Aschebrock and Kümmel), all on one structure. The junction's potential comes from a slab of 350 atoms, with about 15 Å or more of each crystal, k-points that span 38 Å or more, a Gaussian smearing of 0.1 eV and no search for lower electronic states. Each crystal's potential comes from a bulk run of its own. The plane waves fade out smoothly around 540 eV in r²SCAN, 510 eV in PBEsol and 570 eV in LAK. The conductance per area, G, is averaged over the electrons' energies at 300 K, with the atoms at rest, and is summed over 52 inequivalent k-points in r²SCAN, on a fixed mesh of 10×10. With G₁ and G₂ the perfect crystals' ballistic conductances, the specific resistance is 1/G − (1/G₁ + 1/G₂)/2, a formula that takes the arriving electrons' directions to be randomised. 1 fΩ m² is 10⁻¹⁵ Ω m². The junction is one boundary of the periodic cell, cut midway to the next on each side, and not relaxed again. The program's second, refined self-consistent run was left out.", "structure_found_by": "The clean boundary is the lowest that r²SCAN relaxed after a search on learned potentials. The learned potential PET-MAD relaxed one C atom in each of 161 of the boundary's holes, which gave 84 unlike sites that lie within 4 Å of its plane and beside a disturbed atom. This series takes that potential's three lowest, and others spread evenly over its ranks. This one was number 80 from the lowest, and r²SCAN relaxed it, with no annealing. The guests repeat with the cell.", "tests": "For three lone O and C atoms at such boundaries in Ru and Cu, finer meshes at the boundary changed the segregation energy by at most 0.025 eV (2.5%). A finer sum over k-points, with 15 Å of each crystal in place of 11, changed the added resistance by at most 3% of itself. Thicker grains weren't tested with a guest. Without one, grains about 1.7 times as thick changed the resistance by 7% in MoSi2, by 4% in Cu and by under 2% in seven other conductors. On 15 ordered grain boundaries in 11 conductors, 25 Å of each crystal in the slab changed the resistance by at most 0.5%. As a second code, SIESTA with TBtrans repeated 21 of our smaller general boundaries and faults in PBEsol, on the same structures and by the same formula. Of those, 9 had guests, and all were drawn at random. Our DFT code's whole resistance differed from SIESTA's by a median 0.9%, and by at most 19%.", "lab_check": "We found no usable measurement of what a known amount of an impurity adds to a boundary's resistance. On elemental metals' clean boundaries this method missed its lab check, as in earlier studies, since real polycrystals resisted up to several times as much. These energies haven't been compared with measurements.", "geometry": {"chosen": "At random, from the boundaries with unlike planes on the two sides that fit a small periodic cell, are turned by over 15° and lie over 10° from a symmetric one. It stands for a general boundary, but isn't a draw from a real film's.", "lower grain": {"plane": "(8 -9 1 5)", "along_x": "[0 -1 1 -2]"}, "upper grain": {"plane": "(4 -3 -1 -15)", "along_x": "[-2 -5 7 0]"}, "disorientation_deg": 86, "that_smallest_equivalent_rotation's_axis_from_the_boundary's_normal_deg": 52, "largest_strain_of_either_grain_in_the_plane_percent": 0.14, "r²SCAN_lattice_constants_A": [2.704, 2.704, 4.262]}, "guests_per_nm2": 0.97, "segregation_energy_eV": {"r²SCAN": 0.8, "PBEsol": 0.95, "RPBE": 0.8}, "resistance": {"r²SCAN": {"specific_resistance_fOhm_m2": 0.855, "conductance_per_fOhm_m2": 0.683, "perfect_crystal's_ballistic_conductance_per_fOhm_m2": {"lower grain": 1.53, "upper grain": 1.76}, "percent_of_channels_reflected": {"lower grain": 55.5, "upper grain": 61.2}, "percent_that_must_reflect_for_want_of_a_channel_at_the_same_wavevector_of_this_cell": {"lower grain": 0.0, "upper grain": 13.0}, "change_in_the_resistance_on_every_other_k_point_percent": 0.8}, "PBEsol": {"specific_resistance_fOhm_m2": 0.857, "conductance_per_fOhm_m2": 0.6806, "perfect_crystal's_ballistic_conductance_per_fOhm_m2": {"lower grain": 1.53, "upper grain": 1.75}, "percent_of_channels_reflected": {"lower grain": 55.4, "upper grain": 61.2}, "percent_that_must_reflect_for_want_of_a_channel_at_the_same_wavevector_of_this_cell": {"lower grain": 0.0, "upper grain": 13.0}, "change_in_the_resistance_on_every_other_k_point_percent": 0.7}, "LAK": {"specific_resistance_fOhm_m2": 0.863, "conductance_per_fOhm_m2": 0.6797, "perfect_crystal's_ballistic_conductance_per_fOhm_m2": {"lower grain": 1.54, "upper grain": 1.77}, "percent_of_channels_reflected": {"lower grain": 55.8, "upper grain": 61.6}, "percent_that_must_reflect_for_want_of_a_channel_at_the_same_wavevector_of_this_cell": {"lower grain": 0.0, "upper grain": 13.0}, "change_in_the_resistance_on_every_other_k_point_percent": 0.9}}, "its_range_across_methods_as_percent_of_their_mean": 1.0, "resistivity_that_one_such_boundary_across_a_line_every_10_nm_would_add_uOhm_cm": {"r²SCAN": 8.55, "PBEsol": 8.57, "LAK": 8.63}, "the_clean_boundary": {"r²SCAN_energy_J_m2": 2.27, "specific_resistance_fOhm_m2": {"r²SCAN": 0.814, "PBEsol": 0.816, "LAK": 0.822}}, "added_resistance": {"fOhm_m2": {"r²SCAN": 0.041, "PBEsol": 0.041, "LAK": 0.041}, "as_percent_of_the_clean": {"r²SCAN": 5.0, "PBEsol": 5.0, "LAK": 5.0}, "agreement": "Every method has the resistance rise.", "fOhm_m2_on_every_other_k_point": {"r²SCAN": 0.042, "PBEsol": 0.042, "LAK": 0.042}}, "the_boundary": {"about": "In r²SCAN, against the perfect crystal with as many atoms. An atom is disturbed if its dozen or so nearest neighbours lie, as a root mean square, over 0.26 Å from their places on either side. Those counts, the distances and the holes are of the host's atoms alone. A guest's neighbours reach to 1.25 times its shortest bond to another element, allowing for the atoms' sizes.", "guests": [{"height_over_the_boundary's_plane_A": -3.8, "neighbours_A": [["Ru", 1.83], ["Ru", 1.87], ["Ru", 1.94], ["Ru", 2.1], ["Ru", 2.17]], "Voronoi_volume_A3": 9.3, "Bader_charge_e": -0.75}], "the_guest_in_the_bulk": {"sort": "an added atom", "neighbours_A": [["Ru", 2.0], ["Ru", 2.0], ["Ru", 2.0], ["Ru", 2.0], ["Ru", 2.0], ["Ru", 2.0]], "Voronoi_volume_A3": 8.0, "Bader_charge_e": -0.9}, "farthest_that_a_host_atom_moved_A": 0.59, "with_the_guests": {"repeat's_area_A2": 103.6, "excess_volume_A3_per_A2": 0.4, "disturbed_atoms_per_nm2": 40.6, "thickness_of_their_layer_A": 8.1, "change_in_pairs_within_3.24_A_per_nm2": {"Ru–Ru": -20.3}, "shortest_distances_A": {"Ru–Ru": {"here": 2.38, "in_the_bulk": 2.64}}, "roomiest_hole's_distance_to_its_atoms_A": {"here": 2.21, "in_the_bulk": 1.89}}, "clean": {"repeat's_area_A2": 103.6, "excess_volume_A3_per_A2": 0.33, "disturbed_atoms_per_nm2": 38.6, "thickness_of_their_layer_A": 6.7, "change_in_pairs_within_3.24_A_per_nm2": {"Ru–Ru": -19.3}, "shortest_distances_A": {"Ru–Ru": {"here": 2.38, "in_the_bulk": 2.64}}, "roomiest_hole's_distance_to_its_atoms_A": {"here": 2.19, "in_the_bulk": 1.89}}}, "structure": {"repeat_in_the_plane_A": [[9.7382, 0.0, 0.0], [0.3638, 10.6345, 0.0]], "lower_crystal": {"fills_the_heights_below_A": -0.13, "vectors_A": [[9.7382, 0.0, 0.0], [0.3638, 10.6345, 0.0], [1.1266, -2.4437, 0.2608]], "atoms_A": [["Ru", 5.617, 1.09, -0.022], ["Ru", 4.123, 0.629, 2.108]]}, "atoms_between_A": [["Ru", 5.62, 1.09, -0.021], ["Ru", 4.482, 9.544, 0.021], ["Ru", 7.106, 9.283, 0.25], ["Ru", 5.601, 7.105, 0.299], ["Ru", 8.228, 6.837, 0.512], ["Ru", 6.73, 4.66, 0.547], ["Ru", 9.353, 4.392, 0.766], ["Ru", 7.853, 2.219, 0.811], ["Ru", 0.745, 1.947, 1.022], ["Ru", 9.35, 10.413, 1.065], ["Ru", 2.242, 10.145, 1.293], ["Ru", 0.739, 7.961, 1.294], ["Ru", 3.371, 7.707, 1.541], ["Ru", 1.871, 5.518, 1.576], ["Ru", 2.997, 3.051, 1.791], ["Ru", 4.507, 5.246, 1.8], ["Ru", 5.621, 2.815, 2.067], ["Ru", 4.133, 0.625, 2.116], ["Ru", 6.742, 0.369, 2.319], ["Ru", 5.608, 8.817, 2.396], ["Ru", 8.233, 8.554, 2.597], ["Ru", 6.729, 6.371, 2.66], ["Ru", 9.351, 6.118, 2.837], ["Ru", 7.887, 3.935, 2.912], ["Ru", 0.752, 3.659, 3.092], ["Ru", 8.992, 1.5, 3.144], ["Ru", 1.897, 1.235, 3.353], ["Ru", 0.764, 9.71, 3.447], ["Ru", 1.809, 7.36, 3.615], ["Ru", 3.395, 9.443, 3.637], ["Ru", 3.038, 4.589, 3.882], ["Ru", 4.497, 6.971, 3.945], ["Ru", 5.655, 4.515, 4.193], ["Ru", 4.126, 2.312, 4.249], ["Ru", 6.732, 2.076, 4.42], ["Ru", 5.597, 10.544, 4.49], ["Ru", 8.214, 10.293, 4.66], ["Ru", 6.729, 8.103, 4.776], ["C", 2.701, 6.153, 4.845], ["Ru", 9.354, 7.853, 4.95], ["Ru", 7.903, 5.673, 5.004], ["Ru", 9.036, 3.272, 5.241], ["Ru", 0.779, 5.413, 5.267], ["Ru", 0.384, 0.796, 5.402], ["Ru", 1.871, 2.934, 5.577], ["Ru", 1.903, 9.05, 5.794], ["Ru", 2.989, 0.541, 5.836], ["Ru", 4.589, 8.816, 6.104], ["Ru", 5.686, 6.279, 6.294], ["Ru", 4.148, 4.054, 6.328], ["Ru", 3.145, 6.872, 6.466], ["Ru", 6.813, 3.771, 6.495], ["Ru", 5.26, 1.623, 6.624], ["Ru", 7.91, 1.396, 6.635], ["Ru", 9.329, 9.562, 6.88], ["Ru", 6.744, 9.894, 6.902], ["Ru", 7.893, 7.375, 7.104], ["Ru", 0.795, 7.233, 7.349], ["Ru", 9.065, 4.997, 7.378], ["Ru", 1.913, 4.659, 7.566], ["Ru", 2.962, 2.159, 7.854], ["Ru", 0.413, 1.3, 7.883], ["Ru", 4.087, 10.228, 8.237], ["Ru", 4.091, 5.638, 8.364], ["Ru", 6.726, 5.383, 8.47], ["Ru", 5.706, 8.049, 8.53], ["Ru", 1.443, 9.626, 8.577], ["Ru", 5.318, 3.33, 8.628], ["Ru", 6.78, 1.006, 8.832], ["Ru", 8.116, 3.112, 8.921], ["Ru", 8.185, 9.109, 9.04], ["Ru", 0.892, 3.284, 9.226], ["Ru", 3.17, 7.926, 9.362], ["Ru", 0.465, 7.421, 9.75], ["Ru", 4.58, 1.446, 9.975], ["Ru", 2.055, 0.951, 10.034], ["Ru", 7.709, 6.859, 10.067], ["Ru", 9.124, 0.387, 10.314], ["Ru", 2.37, 5.508, 10.424], ["Ru", 5.106, 6.18, 10.45], ["Ru", 9.479, 5.046, 10.64], ["Ru", 6.856, 10.344, 10.833], ["Ru", 6.842, 4.267, 10.896], ["Ru", 4.278, 9.71, 10.907], ["Ru", 1.658, 9.217, 11.126], ["Ru", 4.27, 3.796, 11.208], ["Ru", 1.708, 3.199, 11.524], ["Ru", 8.797, 8.687, 11.534], ["Ru", 8.736, 2.626, 11.66], ["Ru", 6.164, 8.056, 11.761], ["Ru", 3.481, 7.424, 11.967], ["Ru", 6.154, 2.009, 12.017], ["Ru", 0.901, 6.806, 12.228], ["Ru", 3.496, 1.369, 12.263], ["Ru", 0.882, 0.814, 12.486], ["Ru", 8.0, 6.201, 12.519], ["Ru", 8.022, 0.247, 12.793], ["Ru", 5.388, 5.579, 12.844], ["Ru", 2.776, 5.02, 12.978], ["Ru", 5.716, 10.232, 13.103], ["Ru", 9.877, 4.422, 13.21], ["Ru", 3.131, 9.668, 13.301], ["Ru", 7.27, 3.827, 13.499], ["Ru", 0.535, 9.066, 13.608], ["Ru", 4.636, 3.227, 13.77], ["Ru", 7.638, 8.454, 13.859], ["Ru", 2.015, 2.633, 14.076], ["Ru", 5.006, 7.854, 14.107], ["Ru", 9.146, 2.063, 14.323], ["Ru", 2.386, 7.253, 14.347], ["Ru", 6.518, 1.456, 14.567], ["Ru", 9.512, 6.661, 14.581], ["Ru", 3.886, 0.866, 14.863], ["Ru", 6.89, 6.071, 14.883], ["Ru", 1.266, 0.275, 15.084], ["Ru", 4.256, 5.47, 15.167], ["Ru", 8.759, 10.31, 15.366], ["Ru", 1.64, 4.889, 15.373]], "upper_crystal": {"fills_the_heights_above_A": 15.511, "vectors_A": [[-9.7382, 0.0, 0.0], [-0.3638, -10.6345, 0.0], [-2.6212, -0.5951, 0.2604]], "atoms_A": [["Ru", 1.642, 4.887, 15.403], ["Ru", 2.019, 2.645, 14.057]]}}, "run_times": ["relaxations of the guest in the boundary's holes, on the learned potential PET-MAD (234 atoms): 851 s on 32 vCPUs (AMD EPYC).", "r²SCAN relaxation of the boundary with its guest, in our DFT code (234 atoms): 22 s on one H200.", "r²SCAN single points of the grains' perfect crystals, in our DFT code, 2 runs (2 atoms): 8 to 21 s each on one H200.", "r²SCAN relaxation of the clean boundary, in our DFT code (232 atoms): 12 s on one H200.", "relaxations of the guest in the perfect crystal's holes, on the learned potential PET-MAD (145 atoms): 63 s on 16 vCPUs (Intel Xeon).", "r²SCAN relaxation of the guest in the perfect crystal, in our DFT code, 3 runs (144 to 145 atoms): 190 to 307 s each on 16 vCPUs (AMD EPYC).", "r²SCAN single point of the perfect supercell, in our DFT code (144 atoms): 56 s on 16 vCPUs (AMD EPYC).", "r²SCAN single point of the guest in the perfect crystal, in our DFT code (145 atoms): 96 s on one H200.", "r²SCAN single point of the perfect supercell, in our DFT code (144 atoms): 72 s on one H200.", "PBEsol relaxation of the bulk, in our DFT code (2 atoms): 8 s on 16 vCPUs (AMD EPYC).", "PBEsol single point of the guest in the perfect crystal, in our DFT code (145 atoms): 54 s on one H200.", "PBEsol single point of the perfect supercell, in our DFT code (144 atoms): 40 s on one H200.", "RPBE relaxation of the bulk, in our DFT code (2 atoms): 9 s on 16 vCPUs (AMD EPYC).", "RPBE single point of the guest in the perfect crystal, in our DFT code (145 atoms): 67 s on one H200.", "RPBE single point of the perfect supercell, in our DFT code (144 atoms): 44 s on one H200.", "r²SCAN single point of the bicrystal with its guests, in our DFT code (234 atoms): 194 s on one H200.", "PBEsol single point of the bicrystal with its guests, in our DFT code (234 atoms): 87 s on one H200.", "PBEsol single points of the grains' perfect crystals, in our DFT code (2 atoms): 9 s on one H200.", "RPBE single point of the bicrystal with its guests, in our DFT code (234 atoms): 55 s on one H200.", "RPBE single points of the grains' perfect crystals, in our DFT code (2 atoms): 10 s on one H200.", "r²SCAN single point of the bicrystal, in our DFT code (232 atoms): 176 s on one H200.", "PBEsol single point of the bicrystal, in our DFT code (232 atoms): 81 s on one H200.", "RPBE single point of the bicrystal, in our DFT code (232 atoms): 50 s on one H200.", "r²SCAN transmission in our DFT code, 2 runs (349 to 350 atoms): 325 to 346 s each on one H200.", "PBEsol transmission in our DFT code, 2 runs (349 to 350 atoms): 302 to 305 s each on one H200.", "LAK transmission in our DFT code, 2 runs (349 to 350 atoms): 375 to 420 s each on one H200.", "r²SCAN relaxation of the boundary with its guests taken out again, in our DFT code (232 atoms): 24 s on one H200."]}